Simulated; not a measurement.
{"formula": "Mg3WO6", "space_group": "R-3", "property": "point defect", "of": {"defect": "interstitial H"}, "method": {"name": "DD-RSH-CAM supercell at one k-point, with the atoms held where r²SCAN left them after a search in PBEsol, and corrected for its size", "program": "VASP 6.6.1, with our DFT code for the band gap and the permittivities, and pydefect 0.10.1 for the correction"}, "notes": ["Charges from +1 to −1 were calculated, in a supercell of 80 atoms whose images lie 10.2 Å apart. There, at one mean-value k-point, away from Γ, VASP relaxed twelve defect structures with PBEsol, and then, with r²SCAN, the best at each charge that the defect held. A relaxation stops, often at its first step in the second functional, once it is predicted to gain under 4 meV more in the first or 8 meV in the second, and that gain is counted. One that runs out of steps may have up to 50 meV left. The size correction (after Kumagai and Oba) uses a static permittivity of 15 to 22 by axis.", "Only its likeliest places were calculated, so a lower one may have been missed. Only the nearest neighbours are listed, so longer bonds may be left out.", "The remaining notes are on the crystal's structure and ground state.", "In a wide-gap oxide of Ti, V, Nb, Ta, Mo or W, the gap in r²SCAN is typically 0 to 15% below the measured edge of absorption, by our tests.", "With spin–orbit coupling a gap in r²SCAN is usually too narrow, so it needn't be nearer the real one than the gap without."], "caution": "Some of these results are doubtful; see the notes after them.", "values": {"host_band_gap_eV": 6.33, "stable_charges": [1, 0, -1], "transition_levels": [{"charges": "+1/0", "above_valence_band_eV": 4.75, "below_conduction_band_eV": 1.58}, {"charges": "0/-1", "above_valence_band_eV": 5.74, "below_conduction_band_eV": 0.6}]}, "structure": {"cell": {"a": 8.619, "c": 10.155}, "sites": [["Mg", "18f", 0.0423, 0.2698, 0.2075], ["W", "3a", 0, 0, 0], ["W", "3b", 0, 0, 0.5], ["O", "18f", 0.0211, 0.1862, 0.8859], ["O", "18f", 0.0248, 0.1979, 0.3974]], "relaxed_in": "r²SCAN", "starting_structure": "a calculated one from the Alexandria database"}, "ground_state": {"method": "r²SCAN", "program": "our DFT code", "energy_above_hull_meV_per_atom": 33, "magnetic_order": "none"}, "notes_on_the_results": {"notes": ["VASP then ran DD-RSH-CAM on four of the defect's structures and on the perfect cell, with the atoms held. Those are the states that were stable in r²SCAN or might become so, and the hybrid hasn't tested any other charge. The valence-band top is the perfect cell's highest level, moved by r²SCAN's step from its k-point to the true top, and the gap of 6.3 eV is DD-RSH-CAM's by our DFT code. These values leave out spin–orbit coupling, which narrows the ground state's gap by 0.10 eV. DD-RSH-CAM's share of exact exchange falls from 100% at short range to 26% at long range, which is the inverse of the crystal's electronic permittivity, and is half way between at 0.3 Å. Where a band edge is made of d levels whose shell isn't full, DD-RSH-CAM's gap can be far too wide: by 1 to 3 eV in the monoxides from MnO to NiO (Liu et al., 2020, J. Phys.: Condens. Matter 32, 015502). In our tests it is 0.7 eV too wide in TiO₂, whose shell is empty, and in LiCoO₂, whose cobalt has no moment, it is 6.5 eV where HSE06 gives 4.2.", "As the Fermi level rises through the gap, the defect's charge goes from +1 to 0, then −1. (+1/0) lies 4.75 eV above the valence-band top and 1.58 eV below the conduction-band bottom. (0/−1) lies 5.74 eV above the valence-band top and 0.60 eV below the conduction-band bottom.", "Counting from the valence-band top, the study from r²SCAN's energies, in HSE06's gap of 4.8 eV, has (+1/0) at 3.64 eV; (0/−1) unsettled at 4.62 eV. That puts (+1/0) 1.17 eV below HSE06's conduction-band bottom. That study's energy at a charge of 0 isn't plain r²SCAN's, whose self-interaction tends to spread a carrier. The trapped electron's energy is taken from its orbital, as calculated in the same structure without that carrier.", "At a charge of +1, it has 1 O at 0.98 Å. At a charge of 0, with one unpaired electron and 84% of the atoms' spin on one W, it has 1 O at 0.97 Å. At a charge of −1, it has 1 W at 1.69 Å.", "With self-interaction taken out, the study in r²SCAN traps an electron 1.17 eV from the conduction-band bottom, at a charge of 0. Methods can differ by half an eV or more on such a carrier, even on one structure.", "In the study in r²SCAN, the last electron at a charge of −1 is bound hardly more deeply, if at all, than one that traps itself in the perfect crystal, which gains 0.83 eV with its self-interaction avoided. So it may belong or pass to the host, and that charge may not be stable."], "on_the_method": {"known_error": "This sort of defect wasn't checked systematically, but donors' levels deeper than 0.1 eV were 0.4 eV from measured ones on average, and anion vacancies' 0.2 eV."}}, "run_times": {"this_property": ["Our DFT code, r²SCAN DFPT permittivity and Born charges with their ground state (20 atoms, 54 k-points, further k-points of its own for the field's response): 14 s on 16 vCPUs (AMD EPYC).", "Our DFT code, RPA@r²SCAN dielectric matrix at one q-point with its ground state (20 atoms, 4 k-points, 908 empty bands, 150 eV screening cutoff): 18 s on 16 vCPUs (AMD EPYC).", "Our DFT code, DD-RSH-CAM single point (20 atoms, 3×3×3 k-mesh): 27 s on 16 vCPUs (AMD EPYC).", "Our DFT code, DD-RSH-CAM's screened stand-in single point with band energies (20 atoms, 3×3×3 k-mesh, bands at 5 k-points): 68 s on 16 vCPUs (AMD EPYC).", "Our DFT code, r²SCAN single point (20 atoms, 54 k-points): 12 s on 4 vCPUs (AMD EPYC).", "Our DFT code, HSE06 single point with band energies (20 atoms, 3×3×3 k-mesh, bands at 5 k-points): 60 s on 16 vCPUs (AMD EPYC).", "Our DFT code, r²SCAN single point with band energies (20 atoms, 108 k-points, bands at 4 k-points): 12 s on 4 vCPUs (AMD EPYC).", "Our DFT code, r²SCAN DFPT Γ-point phonons, permittivity and Born charges with their ground state (20 atoms, 54 k-points, further k-points of its own for the field's response): 34 s on 16 vCPUs (AMD EPYC).", "pydefect, finite-size charge corrections, 21 runs: 2 to 4 s each on 4 vCPUs (Intel Xeon), summing to 47 s.", "Its runs, timed or not, include those on the perfect crystal, and the semilocal search for the defect's structures."]}}